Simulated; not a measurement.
{"formula": "BaSn4Sb2", "space_group": "R-3m", "property": "electric field gradients and quadrupole couplings", "method": {"name": "r²SCAN+rVV10", "program": "dft", "known_error": "In our tests on 74 crystals, 83 quadrupole couplings of various elements lay typically 10% from the measured ones, and within 25% four times in five, though small ones can be far off."}, "notes": ["The gradients are for atoms at rest. Vzz is the tensor's principal value of largest size. A coupling is the size of eQVzz/h, for the isotope's tabulated quadrupole moment Q (Stone, IAEA, INDC(NDS)-0833, 2021). A site's number counts its element's sites in the structure's order.", "Spin–orbit coupling is left out, which can move the gradients at and beside Sn and Sb. In our tests it moved some heavy elements' by next to nothing, and Bi's in Bi₂Se₃ by over half."], "caution": "Some of these results are doubtful; see the notes after them.", "values": {"sites": {"Ba": {"Vzz_1e21_V_per_m2": 0.86, "asymmetry": 0.0, "isotope": "137Ba", "quadrupole_coupling_size_MHz": 4.93, "highest_NQR_line_MHz": 2.47}, "Sn1": {"Vzz_1e21_V_per_m2": 5.89, "asymmetry": 0.0}, "Sn2": {"Vzz_1e21_V_per_m2": -1.02, "asymmetry": 0.0}, "Sb": {"Vzz_1e21_V_per_m2": -0.62, "asymmetry": 0.0, "Vzz_axis": "along c (towards a neighbouring Sn)", "isotope": "121Sb", "quadrupole_coupling_size_MHz": 8.09, "highest_NQR_line_MHz": 2.43}}}, "structure": {"cell": {"a": 5.196, "c": 28.944}, "sites": [["Ba", "3a", 0, 0, 0], ["Sn", "6c", 0, 0, 0.1664], ["Sn", "6c", 0, 0, 0.4355], ["Sb", "6c", 0, 0, 0.2681]], "relaxed_in": "r²SCAN+rVV10", "starting_structure": "a calculated one from the Alexandria database"}, "ground_state": {"method": "r²SCAN+rVV10", "program": "dft", "energy_above_hull_meV_per_atom": 158, "magnetic_order": "none"}, "notes_on_the_results": {"notes": ["By Löwdin's projections, Sb's p orbital along the axis of Vzz holds 1.15 electrons, and the two across it 1.18 each on average. These counts move charge from anions to cations, so they compare only between sites with like neighbours, and to about 0.03 electron. In our tests an imbalance of under 0.2 electron followed the gradient poorly.", "At Ba, Sn1 and Sn2, a coarser mesh of k-points may change the gradient by up to a quarter, or by 0.04 × 10²¹ V/m² where it is small."]}, "run_times": {"this_property": ["r²SCAN+rVV10 single point with electric field gradients, 2 runs (7 atoms): 8 s (864 k-points) and 12 s (2,048 k-points) on 16 vCPUs (AMD EPYC).", "r²SCAN+rVV10 single point (7 atoms, 400 k-points): 37 s on 4 vCPUs (Intel Xeon).", "Together these used 7.8 vCPU-minutes."]}}